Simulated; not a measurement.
{"formula": "Ba3CdSb2O9", "space_group": "P-3m1", "property": "spin–orbit splittings at the band edges", "method": {"name": "r²SCAN with spin–orbit coupling", "program": "dft", "known_error": "In our tests on 11 semiconductors with no atom heavier than tellurium, r²SCAN's split-off energies were typically 5% under the measured ones (in Carrier and Wei, arXiv:cond-mat/0403409), while its gaps are usually too narrow, and its spin splittings have had only one test against measurement (Sakano et al., arXiv:1205.3005)."}, "notes": ["The bands, and so the gap, were made self-consistent with spin–orbit coupling, with no atom moved.", "The crystal has an inversion, which with time reversal keeps every level twofold, so no band's spins are split.", "The remaining notes are on the crystal's structure and ground state.", "The gap of an oxide of Zn, Cd, In or tetravalent Sn in r²SCAN is often half the real one."], "caution": "The crystal's structure or ground state is in some doubt; see the notes after the results.", "values": {"r²SCAN_gap_without_the_coupling_eV": 1.05, "r²SCAN_gap_with_the_coupling_eV": 1.04, "valence_top_at": "A", "conduction_bottom_at": "Γ", "valence_spin_splitting_meV": 0, "valence_spin_splitting_coefficient_α_eV_Å": 0, "conduction_spin_splitting_meV": 0, "conduction_spin_splitting_coefficient_α_eV_Å": 0}, "structure": {"cell": {"a": 5.874, "c": 7.263}, "sites": [["Ba", "1a", 0, 0, 0], ["Ba", "2d", "1/3", "2/3", 0.3436], ["Cd", "1b", 0, 0, 0.5], ["Sb", "2d", "1/3", "2/3", 0.8351], ["O", "3e", 0.5, 0, 0], ["O", "6i", 0.175, 0.825, 0.6869]], "relaxed_in": "r²SCAN", "starting_structure": "a calculated one, made by putting other elements into a structure from the Materials Project or the Crystallography Open Database and relaxing it with the learned potential PET-OMat"}, "ground_state": {"method": "r²SCAN", "program": "dft", "energy_above_hull_meV_per_atom": 7, "magnetic_order": "none"}, "notes_on_the_results": {"notes": ["Without the coupling, neither edge is a threefold level that lies clear of the other bands, so no split-off energy is given.", "The remaining notes are on the crystal's structure and ground state.", "The crystal lies 7 meV per atom above another structure of this formula, one built by analogy with a form of Ba₃MnSb₂O₉, in space group C2/c."]}, "run_times": {"this_property": ["r²SCAN+SOC single point with band energies (15 atoms, 4×4×4 k-mesh, with a search for the band edges over many further k-points): 13 s on 16 vCPUs (Intel Xeon)."]}}